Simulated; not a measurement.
{"formula": "Sr2BiAs2", "space_group": "P4/mbm", "property": "electric field gradients and quadrupole couplings", "method": {"name": "r²SCAN+rVV10", "program": "dft", "known_error": "In our tests on 74 crystals, 83 quadrupole couplings of various elements lay typically 10% from the measured ones, and within 25% four times in five, though small ones can be far off."}, "notes": ["The gradients are for atoms at rest. Vzz is the tensor's principal value of largest size. A coupling is the size of eQVzz/h, for the isotope's tabulated quadrupole moment Q (Stone, IAEA, INDC(NDS)-0833, 2021, and for Bi arXiv:2503.19488). The gradients are calculated with harder PAW data than usual, which can change the gradients at elements other than Bi by about a tenth.", "Spin–orbit coupling is left out, which can move the gradients at and beside Bi. In our tests it moved some heavy elements' by next to nothing, and Bi's in Bi₂Se₃ by over half."], "caution": "Some of these results are doubtful; see the notes after them.", "structure": {"cell": {"a": 8.188, "c": 4.235}, "sites": [["Sr", "4g", 0.1475, 0.6475, 0], ["Bi", "2b", 0, 0, 0.5], ["As", "4h", 0.34, 0.84, 0.5]], "relaxed_in": "r²SCAN+rVV10", "starting_structure": "a calculated one from the Alexandria database"}, "values": {"sites": {"Sr": {"Vzz_1e21_V_per_m2": -4.64, "asymmetry": 0.96, "isotope": "87Sr", "quadrupole_coupling_size_MHz": 34.2, "highest_NQR_line_MHz": 5.25}, "Bi": {"Vzz_1e21_V_per_m2": -65.7, "asymmetry": 0.0, "Vzz_axis": "along c", "isotope": "209Bi", "quadrupole_coupling_size_MHz": 671, "highest_NQR_line_MHz": 112}, "As": {"Vzz_1e21_V_per_m2": 19.8, "asymmetry": 0.07, "isotope": "75As", "quadrupole_coupling_size_MHz": 149, "highest_NQR_line_MHz": 74.4}}}, "ground_state": {"method": "r²SCAN+rVV10", "program": "dft", "energy_above_hull_meV_per_atom": 61, "magnetic_order": "none"}, "notes_on_the_results": {"notes": ["By Löwdin's projections, Bi's p orbital along the axis of Vzz holds 1.19 electrons, and the two across it 0.84 each on average. These counts move charge from anions to cations, so they compare only between sites with like neighbours, and to about 0.03 electron. In our tests such counts followed large changes of a gradient, but not always those of about 10%.", "At Sr and As, a coarser mesh of k-points may change the gradient by up to a quarter, or by 0.04 × 10²¹ V/m² where it is small.", "Where the asymmetry is near 1, Vzz's sign and axis say little."]}, "run_times": {"this_property": ["r²SCAN+rVV10 single point with electric field gradients, 2 runs (10 atoms, 800 eV cutoff): 24 s (648 k-points) and 47 s (1,372 k-points) on 16 vCPUs (AMD EPYC).", "r²SCAN+rVV10 single point (10 atoms, 300 k-points): 23 s on 4 vCPUs (AMD EPYC).", "Together these used 20 vCPU-minutes."]}}